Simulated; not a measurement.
{"material": "amorphous Si₀.₅Y₀.₅O₁.₂₇N₀.₃₂ on GaN", "family": "amorphous insulators on GaN and silicon carbide", "design": {"channel": "GaN", "host": "Y", "guest": "Si", "share": 0.5, "nitrogen": 0.2}, "what": "one cell of amorphous Si₀.₅Y₀.₅O₁.₂₇N₀.₃₂", "formula": "Y21N13O54Si21", "method": "Quenched from the melt with the learned potential PET-MAD, which also gave the vibrations, and relaxed with its cell in r²SCAN (our DFT code). The gap with vibrations is from one snapshot, so its difference from the gap at rest is noisy. A gap is at Γ. It passes over one filled level for every 20 anions, and up to as many empty ones that are spread over fewer than ten atoms. The optical permittivity is from r²SCAN in VASP.", "check_against_measurements": {"summary": "Barriers for holes were compared with 18 photoemission values from three groups, mostly of simple oxides on GaN. A change of insulator within one group's values was 0.63 eV off, against 1.03 eV for predicting no change, but among the metal oxides alone it was hardly better than predicting no change. Barriers for electrons failed the same check (1.6 eV off, no better than no change), and oxynitrides, the interface's own dipole and the other properties are unchecked.", "properties": {"barrier for holes": {"bar": "missed, with an error in a change of 0.63 eV, where 0.5 was allowed and predicting no change gives 1.03", "least_change_taken_as_resolved": "0.65 eV"}}, "failed": {"barrier for electrons": "an error in a change of 1.63 eV, against a bar of 0.50 and 1.60 for predicting no change"}}, "known_limit": "Against 12 measured cases on GaN and SiC, ten of this method's conduction edges were within about 0.8 eV, as often high as low. MgO's was about 3 eV too low, and that of an oxide of Al and Ti 1.5 eV too high. So a change in the barrier for electrons between insulators was no better than predicting none.", "caveats": ["By our own rule, a cell is partly crystallised if its cations' strongest Bragg peak is over half a perfect crystal's. Glassy ones have 0.15 to 0.4 of it, and some lie between.", "The hybrid's gaps of these glasses can miss those of real films by about 2 eV either way. Silica's is 9.9 eV against a measured 8.9 (Afanas'ev and Stesmans, 2000), and MgO's barriers on GaN are 2.3 eV for holes and 0.1 for electrons, against a measured 1.2 and 2.8 (Supardan and colleagues, 2019)."], "quench_ps": 13.8, "partly_crystallised": false, "density_g_cm3": 3.954, "optical_permittivity_zz": 3.355, "gap_ev": {"r2scan": 4.085, "hse06": 4.976, "dielectric_dependent_pbe0": 6.127, "dielectric_dependent_pbe0_with_vibrations": 6.148}, "cations": {"Si": {"anions_around": 4.0, "median_bond_angstrom": 1.663}, "Y": {"anions_around": 6.81, "median_bond_angstrom": 2.372}}, "largest_force_left_ev_angstrom": 0.225, "structure_from_learned_potential": {"lattice_angstrom": [[11.496, 0.0, 0.0], [0.0, 11.496, 0.0], [0.0, 0.0, 11.496]], "sites_fractional": [["Si", 0.8083, 0.8245, 0.1914], ["N", 0.1794, 0.615, 0.8552], ["N", 0.339, 0.2137, 0.8986], ["Si", 0.5943, 0.9272, 0.1616], ["O", 0.7931, 0.0327, 0.6242], ["N", 0.8196, 0.1313, 0.9901], ["O", 0.927, 0.7237, 0.7639], ["O", 0.2992, 0.276, 0.1313], ["O", 0.4515, 0.0169, 0.8343], ["O", 0.0181, 0.6621, 0.0406], ["Y", 0.6537, 0.6434, 0.2853], ["O", 0.305, 0.0776, 0.305], ["O", 0.1252, 0.4665, 0.1619], ["N", 0.3801, 0.8504, 0.3305], ["O", 0.9209, 0.4161, 0.0846], ["Si", 0.2643, 0.9376, 0.3289], ["Y", 0.5572, 0.4928, 0.8323], ["O", 0.3042, 0.7698, 0.9761], ["Si", 0.6778, 0.5604, 0.5849], ["Y", 0.0734, 0.4881, 0.9592], ["O", 0.1354, 0.3105, 0.9594], ["Si", 0.2171, 0.4062, 0.4895], ["Si", 0.2439, 0.2301, 0.004], ["Y", 0.3551, 0.1484, 0.5048], ["Y", 0.3654, 0.6642, 0.415], ["O", 0.7141, 0.3563, 0.9108], ["O", 0.9837, 0.2513, 0.7829], ["O", 0.887, 0.2518, 0.5622], ["Y", 0.5938, 0.0314, 0.6782], ["Y", 0.4479, 0.1622, 0.2], ["O", 0.588, 0.1728, 0.93], ["O", 0.7647, 0.8079, 0.3254], ["O", 0.0804, 0.9887, 0.8537], ["Si", 0.645, 0.2115, 0.4152], ["Si", 0.7808, 0.9831, 0.9842], ["O", 0.6705, 0.4538, 0.6779], ["Y", 0.8019, 0.5492, 0.0198], ["O", 0.5466, 0.6163, 0.5893], ["N", 0.615, 0.8432, 0.6699], ["O", 0.1667, 0.1242, 0.0613], ["Y", 0.2526, 0.6628, 0.6848], ["Si", 0.546, 0.0333, 0.9416], ["O", 0.4033, 0.611, 0.8141], ["O", 0.2627, 0.307, 0.5825], ["Si", 0.3092, 0.6379, 0.9227], ["Si", 0.7933, 0.1465, 0.541], ["Y", 0.8284, 0.8802, 0.489], ["Y", 0.0793, 0.2392, 0.6226], ["O", 0.5606, 0.7844, 0.4455], ["Si", 0.6393, 0.366, 0.2135], ["N", 0.758, 0.1057, 0.402], ["O", 0.6669, 0.6192, 0.8932], ["Y", 0.0717, 0.6755, 0.2171], ["Y", 0.3318, 0.4609, 0.2004], ["Si", 0.0273, 0.9433, 0.2615], ["O", 0.9414, 0.734, 0.5346], ["Si", 0.4988, 0.9075, 0.3963], ["O", 0.5003, 0.3504, 0.2007], ["O", 0.4709, 0.5927, 0.2813], ["O", 0.6618, 0.2109, 0.5632], ["O", 0.2522, 0.0688, 0.7168], ["O", 0.7806, 0.7002, 0.135], ["N", 0.742, 0.9445, 0.1303], ["O", 0.5067, 0.1957, 0.3881], ["O", 0.8754, 0.8874, 0.9397], ["N", 0.1606, 0.8846, 0.2421], ["O", 0.2219, 0.9489, 0.4691], ["N", 0.5046, 0.0111, 0.0805], ["O", 0.4438, 0.1659, 0.6766], ["O", 0.7562, 0.6636, 0.6462], ["O", 0.172, 0.8342, 0.7243], ["Y", 0.7328, 0.7837, 0.8154], ["N", 0.6636, 0.958, 0.8949], ["O", 0.2623, 0.3638, 0.3611], ["Y", 0.3755, 0.7484, 0.1484], ["Y", 0.8369, 0.1731, 0.2322], ["O", 0.0625, 0.0183, 0.6245], ["O", 0.9172, 0.5143, 0.6219], ["O", 0.5711, 0.978, 0.2952], ["Y", 0.8914, 0.4191, 0.4357], ["O", 0.9488, 0.841, 0.1973], ["O", 0.9979, 0.0687, 0.2031], ["O", 0.3872, 0.7617, 0.5901], ["O", 0.723, 0.5435, 0.4539], ["O", 0.0769, 0.3944, 0.5049], ["O", 0.9105, 0.5019, 0.8694], ["O", 0.9516, 0.5357, 0.2889], ["Si", 0.3667, 0.1282, 0.79], ["Si", 0.994, 0.4248, 0.2046], ["O", 0.6867, 0.2598, 0.1212], ["N", 0.7048, 0.3226, 0.3379], ["Y", 0.8464, 0.3811, 0.7542], ["N", 0.9773, 0.3025, 0.2819], ["Si", 0.7077, 0.2313, 0.98], ["O", 0.1305, 0.146, 0.4541], ["Si", 0.9018, 0.6542, 0.6417], ["Si", 0.1476, 0.971, 0.7326], ["Y", 0.1446, 0.2029, 0.2527], ["Si", 0.5288, 0.7619, 0.5917], ["N", 0.9876, 0.9547, 0.4053], ["O", 0.3551, 0.5612, 0.0355], ["O", 0.259, 0.5395, 0.5251], ["O", 0.483, 0.9922, 0.5077], ["Si", 0.0939, 0.011, 0.4843], ["O", 0.2521, 0.642, 0.2616], ["O", 0.6821, 0.4906, 0.1661], ["Y", 0.0542, 0.7847, 0.8962], ["Y", 0.0148, 0.1489, 0.94], ["O", 0.5624, 0.7894, 0.166]]}, "structure_after_r2scan": {"lattice_angstrom": [[11.687, -0.086, -0.172], [-0.086, 11.035, 0.24], [-0.172, 0.24, 11.414]], "sites_fractional": [["Si", 0.8116, 0.828, 0.1861], ["N", 0.1783, 0.5774, 0.8452], ["N", 0.2919, 0.2311, 0.8757], ["Si", 0.5964, 0.9259, 0.169], ["O", 0.7874, 0.0105, 0.6524], ["N", 0.8059, 0.1513, 0.9638], ["O", 0.9293, 0.7277, 0.7616], ["O", 0.3113, 0.268, 0.1252], ["O", 0.43, 0.0276, 0.8472], ["O", 0.0195, 0.6431, 0.0376], ["Y", 0.6498, 0.6392, 0.2789], ["O", 0.2933, 0.0955, 0.3169], ["O", 0.1235, 0.4392, 0.1718], ["N", 0.3796, 0.8753, 0.3226], ["O", 0.9198, 0.4012, 0.0866], ["Si", 0.2583, 0.9482, 0.3372], ["Y", 0.5635, 0.5196, 0.8222], ["O", 0.2777, 0.7497, 0.9678], ["Si", 0.6862, 0.5679, 0.583], ["Y", 0.0735, 0.434, 0.9539], ["O", 0.1206, 0.235, 0.0327], ["Si", 0.2117, 0.4142, 0.4836], ["Si", 0.2547, 0.1919, 0.0118], ["Y", 0.3509, 0.1763, 0.5015], ["Y", 0.3693, 0.6726, 0.3861], ["O", 0.7021, 0.3791, 0.9191], ["O", 0.0099, 0.2677, 0.8141], ["O", 0.8898, 0.241, 0.5929], ["Y", 0.5735, 0.0322, 0.6863], ["Y", 0.4497, 0.1573, 0.2084], ["O", 0.5701, 0.1893, 0.9466], ["O", 0.7711, 0.8087, 0.3216], ["O", 0.0871, 0.9702, 0.8488], ["Si", 0.6505, 0.2069, 0.43], ["Si", 0.766, 0.0006, 0.9787], ["O", 0.6869, 0.4604, 0.6838], ["Y", 0.8135, 0.5538, 0.0156], ["O", 0.5535, 0.611, 0.5991], ["N", 0.588, 0.8396, 0.6881], ["O", 0.2665, 0.05, 0.0574], ["Y", 0.2511, 0.6504, 0.6685], ["Si", 0.5342, 0.0423, 0.9465], ["O", 0.3976, 0.6219, 0.8028], ["O", 0.2639, 0.3286, 0.5928], ["Si", 0.306, 0.6152, 0.9132], ["Si", 0.793, 0.1346, 0.5711], ["Y", 0.8345, 0.8846, 0.4815], ["Y", 0.0914, 0.2455, 0.6446], ["O", 0.5595, 0.7929, 0.4497], ["Si", 0.6499, 0.3599, 0.2167], ["N", 0.7589, 0.0932, 0.4303], ["O", 0.6847, 0.639, 0.884], ["Y", 0.0854, 0.6697, 0.2083], ["Y", 0.3541, 0.4656, 0.1894], ["Si", 0.0305, 0.9512, 0.2433], ["O", 0.9588, 0.742, 0.5316], ["Si", 0.4975, 0.9207, 0.3993], ["O", 0.5133, 0.3434, 0.1955], ["O", 0.482, 0.5594, 0.3065], ["O", 0.6661, 0.207, 0.581], ["O", 0.2412, 0.0705, 0.7032], ["O", 0.7769, 0.7065, 0.1252], ["N", 0.7394, 0.9555, 0.1303], ["O", 0.5139, 0.2029, 0.3978], ["O", 0.8706, 0.9205, 0.9368], ["N", 0.1624, 0.8911, 0.2386], ["O", 0.2044, 0.9397, 0.4691], ["N", 0.4971, 0.0024, 0.0846], ["O", 0.433, 0.1778, 0.6795], ["O", 0.7641, 0.6889, 0.624], ["O", 0.1774, 0.8222, 0.714], ["Y", 0.7432, 0.8083, 0.8017], ["N", 0.6471, 0.9707, 0.8939], ["O", 0.265, 0.356, 0.3662], ["Y", 0.3329, 0.8643, 0.1082], ["Y", 0.843, 0.1573, 0.2566], ["O", 0.0489, 0.0066, 0.6176], ["O", 0.9123, 0.5153, 0.6256], ["O", 0.5782, 0.9903, 0.2987], ["Y", 0.8912, 0.4212, 0.4422], ["O", 0.9516, 0.8393, 0.1905], ["O", 0.0021, 0.0723, 0.161], ["O", 0.3825, 0.7498, 0.5725], ["O", 0.725, 0.5451, 0.4528], ["O", 0.0756, 0.3998, 0.5082], ["O", 0.9183, 0.4954, 0.8709], ["O", 0.9541, 0.5364, 0.2842], ["Si", 0.3478, 0.1384, 0.7856], ["Si", 0.9876, 0.4167, 0.21], ["O", 0.6974, 0.2512, 0.1307], ["N", 0.7151, 0.3155, 0.3455], ["Y", 0.8447, 0.3702, 0.7664], ["N", 0.9731, 0.2943, 0.3004], ["Si", 0.6971, 0.2457, 0.985], ["O", 0.1383, 0.159, 0.4692], ["Si", 0.9071, 0.6613, 0.6381], ["Si", 0.1436, 0.9606, 0.7233], ["Y", 0.1484, 0.231, 0.2492], ["Si", 0.5197, 0.7583, 0.5933], ["N", 0.9846, 0.9849, 0.3803], ["O", 0.3671, 0.5248, 0.01], ["O", 0.2475, 0.5563, 0.4946], ["O", 0.4741, 0.0017, 0.5101], ["Si", 0.0884, 0.0214, 0.479], ["O", 0.2682, 0.6495, 0.2258], ["O", 0.6919, 0.4897, 0.1651], ["Y", 0.0759, 0.749, 0.8863], ["Y", 0.9972, 0.1079, 0.948], ["O", 0.5534, 0.7877, 0.1799]]}, "run_times": ["r²SCAN and HSE06 on the channel's crystal in our DFT code (4 atoms): 11 s on 16 vCPUs (Intel Xeon).", "melt, quench and vibrations of the glass with PET-MAD, 6 runs (109 atoms): 2,587 to 2,685 s each on 4 vCPUs (AMD EPYC).", "r²SCAN relaxation of the glass in our DFT code, 6 runs (109 atoms): 189 to 656 s each on 16 vCPUs (AMD EPYC, Intel Xeon).", "levels of the glass in our DFT code, once with HSE06 and twice with dielectric-dependent PBE0, 6 runs (109 atoms): 185 to 458 s each on 16 vCPUs (AMD EPYC, Intel Xeon).", "melt and quench of the insulator on the channel with PET-MAD, 10 runs (290 atoms): 515 to 1,309 s each on 16 vCPUs (AMD EPYC, Intel Xeon).", "r²SCAN relaxation of the stack in our DFT code, 10 runs (380 atoms): 446 to 1,034 s each on 16 vCPUs (Intel Xeon)."]}